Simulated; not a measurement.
{"series": "Crystals in F-43m with 1+1 Li, 1 Pt and 1 X in the primitive cell: Hall coefficients", "what_changes": "the element X, and at times its site or the structure's type", "about": "These values are gathered from the members' own records, and the series may have further members that aren't given here. A pair of members is compared in the methods that have both. The methods disagree on it if two put it in opposite orders, each by more than any stated margin, and it's otherwise too close to tell if one is within that margin. Signs are counted likewise. A percentage is null where the mean size is within the margin. Agreement between methods doesn't show that they're right.", "quantities": [{"quantity": "the mean weak-field Hall coefficient at 295 K, for equal mean free paths, in 1e-10 m³/C", "methods_and_checks": ["Plane-wave PAW DFT, on perfect crystals at zero pressure, some of which may really be disordered, or stable only at another pressure or temperature. The main method is r²SCAN. Every method takes the main one's 0 K lattice. The transport is semiclassical, and the scattering isn't calculated: all states are assumed to have equal paths. The mean is a third of the Hall tensor's trace, and is negative for electrons. Our Hall coefficients missed their lab check, which was fixed beforehand for equal paths. In 15 nonmagnetic compounds at room temperature, two of them silicides and none an aluminide, the main method's differed from the measured ones by a median 59%, with one sign wrong, and 5 of 14 elements' signs were wrong too. For equal times the compounds' differed by 57%, with no sign wrong. With the phonons' own scattering they differed by 39%, with no sign wrong, in the 14 that gave a value. Most of the measurements are of films or were read off figures, and three doubtful ones were left out. Other studies of three of our worst misses, which we looked for only afterwards, differ from those used by up to tenfold and lie nearer to ours, so these figures may overstate our errors up to twofold."], "members": [{"member": "Li2PtGa (F-43m)", "note": "The mean Hall coefficient's sign depends on the scattering: r²SCAN's for equal paths is the opposite of that for equal times and the phonons' own scattering in r²SCAN, PBEsol and RPBE, and so may be wrong. In r²SCAN its bands' parts of the mean Hall coefficient for equal paths nearly cancel, so unequal scattering could change even its sign.", "r²SCAN": -0.272, "PBEsol": -0.282, "LAK": -0.272, "HSE06": -0.207, "r²SCAN with spin–orbit coupling": -0.325}, {"member": "Li2PtIn (F-43m)", "note": "The mean Hall coefficient's sign depends on the scattering: r²SCAN's for equal paths is the opposite of that for equal times and the phonons' own scattering in r²SCAN, PBEsol and RPBE, and so may be wrong. In r²SCAN its bands' parts of the mean Hall coefficient for equal paths nearly cancel, so unequal scattering could change even its sign.", "r²SCAN": -0.208, "PBEsol": -0.207, "LAK": -0.207, "HSE06": -0.16, "r²SCAN with spin–orbit coupling": -0.239}, {"member": "Li2PtSb (F-43m)", "r²SCAN": 2.54, "PBEsol": 2.45, "LAK": 2.57, "HSE06": 2.54, "r²SCAN with spin–orbit coupling": 2.8}], "agreement": {"margin": 0.05, "all methods": {"on_each_member's_sign": {"agree": 3, "disagree": 0}, "on_each_pair's_order": {"agree": 2, "disagree": 0, "too_close_to_tell": 1}}, "PBEsol against r²SCAN": {"on_each_member's_sign": {"agree": 3, "disagree": 0}, "on_each_pair's_order": {"agree": 3, "disagree": 0}, "mean_difference": -0.033, "mean_absolute_difference_as_percent_of_the_mean_size": 3.3, "mean_absolute_difference_in_changes_between_members_as_percent_of_their_mean_size": 3.2}, "LAK against r²SCAN": {"on_each_member's_sign": {"agree": 3, "disagree": 0}, "on_each_pair's_order": {"agree": 3, "disagree": 0}, "mean_difference": 0.0103, "mean_absolute_difference_as_percent_of_the_mean_size": 1.0, "mean_absolute_difference_in_changes_between_members_as_percent_of_their_mean_size": 1.1}, "HSE06 against r²SCAN": {"on_each_member's_sign": {"agree": 3, "disagree": 0}, "on_each_pair's_order": {"agree": 2, "disagree": 0, "too_close_to_tell": 1}, "mean_difference": 0.0377, "mean_absolute_difference_as_percent_of_the_mean_size": 3.7, "mean_absolute_difference_in_changes_between_members_as_percent_of_their_mean_size": 2.3}, "r²SCAN with spin–orbit coupling against r²SCAN": {"on_each_member's_sign": {"agree": 3, "disagree": 0}, "on_each_pair's_order": {"agree": 3, "disagree": 0}, "mean_difference": 0.0587, "mean_absolute_difference_as_percent_of_the_mean_size": 11.4, "mean_absolute_difference_in_changes_between_members_as_percent_of_their_mean_size": 11.1}}}, {"quantity": "the mean weak-field Hall coefficient at 295 K, for equal relaxation times, in 1e-10 m³/C", "methods_and_checks": ["Plane-wave PAW DFT, on perfect crystals at zero pressure, some of which may really be disordered, or stable only at another pressure or temperature. The main method is r²SCAN. Every method takes the main one's 0 K lattice. The transport is semiclassical, and the scattering isn't calculated: all states are assumed to have equal times. The mean is a third of the Hall tensor's trace, and is negative for electrons. Our Hall coefficients missed their lab check, which was fixed beforehand for equal paths. In 15 nonmagnetic compounds at room temperature, two of them silicides and none an aluminide, the main method's differed from the measured ones by a median 59%, with one sign wrong, and 5 of 14 elements' signs were wrong too. For equal times the compounds' differed by 57%, with no sign wrong. With the phonons' own scattering they differed by 39%, with no sign wrong, in the 14 that gave a value. Most of the measurements are of films or were read off figures, and three doubtful ones were left out. Other studies of three of our worst misses, which we looked for only afterwards, differ from those used by up to tenfold and lie nearer to ours, so these figures may overstate our errors up to twofold."], "members": [{"member": "Li2PtGa (F-43m)", "note": "The mean Hall coefficient's sign depends on the scattering: r²SCAN's for equal paths is the opposite of that for equal times and the phonons' own scattering in r²SCAN, PBEsol and RPBE, and so may be wrong. In r²SCAN its bands' parts of the mean Hall coefficient for equal paths nearly cancel, so unequal scattering could change even its sign.", "r²SCAN": 0.641, "PBEsol": 0.618, "LAK": 0.625, "HSE06": 0.618, "r²SCAN with spin–orbit coupling": 0.619}, {"member": "Li2PtIn (F-43m)", "note": "The mean Hall coefficient's sign depends on the scattering: r²SCAN's for equal paths is the opposite of that for equal times and the phonons' own scattering in r²SCAN, PBEsol and RPBE, and so may be wrong. In r²SCAN its bands' parts of the mean Hall coefficient for equal paths nearly cancel, so unequal scattering could change even its sign.", "r²SCAN": 0.833, "PBEsol": 0.813, "LAK": 0.822, "HSE06": 0.783, "r²SCAN with spin–orbit coupling": 0.771}, {"member": "Li2PtSb (F-43m)", "r²SCAN": 2.27, "PBEsol": 2.18, "LAK": 2.32, "HSE06": 2.27, "r²SCAN with spin–orbit coupling": 2.54}], "agreement": {"margin": 0.05, "all methods": {"on_each_member's_sign": {"agree": 3, "disagree": 0}, "on_each_pair's_order": {"agree": 3, "disagree": 0}}, "PBEsol against r²SCAN": {"on_each_member's_sign": {"agree": 3, "disagree": 0}, "on_each_pair's_order": {"agree": 3, "disagree": 0}, "mean_difference": -0.0443, "mean_absolute_difference_as_percent_of_the_mean_size": 3.6, "mean_absolute_difference_in_changes_between_members_as_percent_of_their_mean_size": 4.3}, "LAK against r²SCAN": {"on_each_member's_sign": {"agree": 3, "disagree": 0}, "on_each_pair's_order": {"agree": 3, "disagree": 0}, "mean_difference": 0.00767, "mean_absolute_difference_as_percent_of_the_mean_size": 2.1, "mean_absolute_difference_in_changes_between_members_as_percent_of_their_mean_size": 4.1}, "HSE06 against r²SCAN": {"on_each_member's_sign": {"agree": 3, "disagree": 0}, "on_each_pair's_order": {"agree": 3, "disagree": 0}, "mean_difference": -0.0243, "mean_absolute_difference_as_percent_of_the_mean_size": 1.9, "mean_absolute_difference_in_changes_between_members_as_percent_of_their_mean_size": 3.1}, "r²SCAN with spin–orbit coupling against r²SCAN": {"on_each_member's_sign": {"agree": 3, "disagree": 0}, "on_each_pair's_order": {"agree": 3, "disagree": 0}, "mean_difference": 0.062, "mean_absolute_difference_as_percent_of_the_mean_size": 9.5, "mean_absolute_difference_in_changes_between_members_as_percent_of_their_mean_size": 20.4}}}, {"quantity": "the mean weak-field Hall coefficient at 295 K, for the phonons' own scattering, in 1e-10 m³/C", "methods_and_checks": ["Plane-wave PAW DFT, on perfect crystals at zero pressure, some of which may really be disordered, or stable only at another pressure or temperature. The main method is r²SCAN. The linearised Boltzmann equation was solved at 295 K, at each functional's own 0 K lattice and without spin–orbit coupling, with harmonic phonons and their couplings from density-functional perturbation theory. It leaves out thermal expansion, anharmonicity, defects and all other scattering. The mean is a third of the Hall tensor's trace, and is negative for electrons. Our Hall coefficients missed their lab check, which was fixed beforehand for equal paths. In 15 nonmagnetic compounds at room temperature, two of them silicides and none an aluminide, the main method's differed from the measured ones by a median 59%, with one sign wrong, and 5 of 14 elements' signs were wrong too. For equal times the compounds' differed by 57%, with no sign wrong. With the phonons' own scattering they differed by 39%, with no sign wrong, in the 14 that gave a value. Most of the measurements are of films or were read off figures, and three doubtful ones were left out. Other studies of three of our worst misses, which we looked for only afterwards, differ from those used by up to tenfold and lie nearer to ours, so these figures may overstate our errors up to twofold."], "members": [{"member": "Li2PtGa (F-43m)", "r²SCAN": 0.788, "PBEsol": 0.729, "RPBE": 0.798}, {"member": "Li2PtIn (F-43m)", "r²SCAN": 1.01, "PBEsol": 0.958, "RPBE": 0.993}, {"member": "Li2PtSb (F-43m)", "r²SCAN": 2.41, "PBEsol": 2.31, "RPBE": 2.18}], "agreement": {"margin": 0.05, "all methods": {"on_each_member's_sign": {"agree": 3, "disagree": 0}, "on_each_pair's_order": {"agree": 3, "disagree": 0}}, "PBEsol against r²SCAN": {"on_each_member's_sign": {"agree": 3, "disagree": 0}, "on_each_pair's_order": {"agree": 3, "disagree": 0}, "mean_difference": -0.0703, "mean_absolute_difference_as_percent_of_the_mean_size": 5.0, "mean_absolute_difference_in_changes_between_members_as_percent_of_their_mean_size": 3.0}, "RPBE against r²SCAN": {"on_each_member's_sign": {"agree": 3, "disagree": 0}, "on_each_pair's_order": {"agree": 3, "disagree": 0}, "mean_difference": -0.079, "mean_absolute_difference_as_percent_of_the_mean_size": 6.1, "mean_absolute_difference_in_changes_between_members_as_percent_of_their_mean_size": 14.8}}}, {"quantity": "the transverse magnetoresistance at 295 K, in 10 T and for a path of 10 nm, in %", "methods_and_checks": ["Plane-wave PAW DFT, on perfect crystals at zero pressure, some of which may really be disordered, or stable only at another pressure or temperature. The main method is r²SCAN. Every method takes the main one's 0 K lattice. The transport is semiclassical, and the scattering isn't calculated: all states are assumed to have equal paths. It's a mean over three axes at right angles, and has no lab check."], "members": [{"member": "Li2PtGa (F-43m)", "r²SCAN": 0.35, "PBEsol": 0.36, "LAK": 0.36, "HSE06": 0.36, "r²SCAN with spin–orbit coupling": 0.29}, {"member": "Li2PtIn (F-43m)", "r²SCAN": 0.36, "PBEsol": 0.36, "LAK": 0.37, "HSE06": 0.37, "r²SCAN with spin–orbit coupling": 0.3}, {"member": "Li2PtSb (F-43m)", "r²SCAN": 0.55, "PBEsol": 0.58, "LAK": 0.55, "HSE06": 0.53, "r²SCAN with spin–orbit coupling": 0.47}], "agreement": {"margin": 0.01, "all methods": {"on_each_member's_sign": {"agree": 3, "disagree": 0}, "on_each_pair's_order": {"agree": 2, "disagree": 0, "too_close_to_tell": 1}}, "PBEsol against r²SCAN": {"on_each_member's_sign": {"agree": 3, "disagree": 0}, "on_each_pair's_order": {"agree": 2, "disagree": 0, "too_close_to_tell": 1}, "mean_difference": 0.0133, "mean_absolute_difference_as_percent_of_the_mean_size": 3.2, "mean_absolute_difference_in_changes_between_members_as_percent_of_their_mean_size": 15.0}, "LAK against r²SCAN": {"on_each_member's_sign": {"agree": 3, "disagree": 0}, "on_each_pair's_order": {"agree": 2, "disagree": 0, "too_close_to_tell": 1}, "mean_difference": 0.00667, "mean_absolute_difference_as_percent_of_the_mean_size": 1.6, "mean_absolute_difference_in_changes_between_members_as_percent_of_their_mean_size": 5.0}, "HSE06 against r²SCAN": {"on_each_member's_sign": {"agree": 3, "disagree": 0}, "on_each_pair's_order": {"agree": 2, "disagree": 0, "too_close_to_tell": 1}, "mean_difference": 0.0, "mean_absolute_difference_as_percent_of_the_mean_size": 3.2, "mean_absolute_difference_in_changes_between_members_as_percent_of_their_mean_size": 15.0}, "r²SCAN with spin–orbit coupling against r²SCAN": {"on_each_member's_sign": {"agree": 3, "disagree": 0}, "on_each_pair's_order": {"agree": 2, "disagree": 0, "too_close_to_tell": 1}, "mean_difference": -0.0667, "mean_absolute_difference_as_percent_of_the_mean_size": 15.9, "mean_absolute_difference_in_changes_between_members_as_percent_of_their_mean_size": 10.0}}}]}